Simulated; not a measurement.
{"formula": "Zr3MnB7", "space_group": "Cmcm", "property": "electric field gradients and quadrupole couplings", "method": {"name": "r²SCAN", "program": "dft", "known_error": "In our tests on 74 crystals, none a known magnet or with a U, 83 quadrupole couplings lay typically 10% from the measured ones, but small ones can be far off, and in four salts with nearly degenerate d orbitals Fe's Mössbauer splittings were mostly 1.6 to 3 times too large."}, "notes": ["The gradients are for atoms at rest. Vzz is the tensor's principal value of largest size. A coupling is the size of eQVzz/h, for the isotope's tabulated quadrupole moment Q (Stone, IAEA, INDC(NDS)-0833, 2021). A site's number counts its element's sites in the structure's order.", "The gradients are those of the magnetic state, whose order, uneven filling of the orbitals or slight distortion can give a site a gradient or an asymmetry that the structure's symmetry forbids. Where it makes a site's atoms differ, the largest is given. An NQR line leaves out the hyperfine field of that order, which would split it.", "The remaining notes are on the crystal's structure and ground state.", "r²SCAN can give a metal moments that are too large, or that the real one lacks, and can choose the wrong order."], "caution": "Some of these results are doubtful; see the notes after them.", "values": {"sites": {"Zr1": {"Vzz_1e21_V_per_m2": -2.83, "asymmetry": 0.78, "isotope": "91Zr", "quadrupole_coupling_size_MHz": 12.0, "highest_NQR_line_MHz": 3.3}, "Zr2": {"Vzz_1e21_V_per_m2": -1.34, "asymmetry": 0.36, "isotope": "91Zr", "quadrupole_coupling_size_MHz": 5.7, "highest_NQR_line_MHz": 1.67}, "Mn": {"Vzz_1e21_V_per_m2": 4.95, "asymmetry": 0.28, "isotope": "55Mn", "quadrupole_coupling_size_MHz": 39.5, "highest_NQR_line_MHz": 11.7}, "B1": {"Vzz_1e21_V_per_m2": -0.36, "asymmetry": 0.39, "Vzz_axis": "along c", "isotope": "11B", "quadrupole_coupling_size_MHz": 0.355, "highest_NQR_line_MHz": 0.182}, "B2": {"Vzz_1e21_V_per_m2": -0.26, "asymmetry": 0.95, "Vzz_axis": "at 19° to its shortest bond (to B)", "isotope": "11B", "quadrupole_coupling_size_MHz": 0.26, "highest_NQR_line_MHz": 0.148}, "B3": {"Vzz_1e21_V_per_m2": -0.27, "asymmetry": 0.79, "Vzz_axis": "towards a neighbouring B", "isotope": "11B", "quadrupole_coupling_size_MHz": 0.265, "highest_NQR_line_MHz": 0.145}, "B4": {"Vzz_1e21_V_per_m2": -0.22, "asymmetry": 0.4, "Vzz_axis": "towards a neighbouring B", "isotope": "11B", "quadrupole_coupling_size_MHz": 0.214, "highest_NQR_line_MHz": 0.11}}}, "structure": {"cell": {"a": 3.272, "b": 14.951, "c": 9.043}, "sites": [["Zr", "4c", 0, 0.2464, 0.25], ["Zr", "8f", 0, 0.1065, 0.5554], ["Mn", "4c", 0, 0.0495, 0.25], ["B", "4c", 0, 0.4454, 0.25], ["B", "8f", 0, 0.2734, 0.5323], ["B", "8f", 0, 0.3678, 0.6515], ["B", "8f", 0, 0.4828, 0.5932]], "relaxed_in": "r²SCAN", "starting_structure": "a calculated one from the Alexandria database"}, "ground_state": {"method": "r²SCAN", "program": "dft", "energy_above_hull_meV_per_atom": 73, "magnetic_order": "ferromagnetic", "kind_of_order_is_decided_in_this_method": false}, "notes_on_the_results": {"notes": ["By Löwdin's projections, B1's p orbital along the axis of Vzz holds 0.86 electrons, and the two across it 0.90 each on average; B2's p orbital along the axis of Vzz holds 0.87 electrons, and the two across it 0.88 each on average; B3's p orbital along the axis of Vzz holds 0.87 electrons, and the two across it 0.88 each on average. These counts move charge from anions to cations, so they compare only between sites with like neighbours, and to about 0.03 electron. In our tests an imbalance of under 0.2 electron followed the gradient poorly.", "At Zr1, Zr2 and Mn, a coarser mesh of k-points may change the gradient by up to a quarter, or by 0.04 × 10²¹ V/m² where it is small.", "Where the asymmetry is near 1, Vzz's sign and axis say little.", "The remaining notes are on the crystal's structure and ground state.", "The magnetic order is undecided, since the lowest states are too close to rank with confidence."]}, "run_times": {"this_property": ["r²SCAN single point with electric field gradients, 2 runs (22 atoms, spin-polarised): 58 s (450 k-points) and 99 s (900 k-points) on 16 vCPUs (AMD EPYC).", "r²SCAN single point (22 atoms, 450 k-points, spin-polarised): 85 s on 16 vCPUs (AMD EPYC).", "Together these used 65 vCPU-minutes."]}}